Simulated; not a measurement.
{"formula": "AgScS2", "space_group": "P-3m1", "property": "point defect", "of": {"defect": "Sr on Ag's site"}, "method": {"name": "r²SCAN supercell at one k-point, searched from several starting structures in PBEsol, corrected for its size, and set against HSE06's band edges", "program": "VASP 6.6.1, with our DFT code for the band edges and the permittivity, and pydefect 0.10.1 for the correction"}, "notes": ["Charges from +1 to −1 were calculated, in a supercell of 48 atoms whose images lie 9.8 Å apart. There, at one mean-value k-point, away from Γ, VASP relaxed ten defect structures with PBEsol, and then, with r²SCAN, the best at each charge that the defect held. A relaxation stops, often at its first step in the second functional, once it is predicted to gain under 4 meV more in the first or 8 meV in the second, and that gain is counted. One that runs out of steps may have up to 50 meV left. The size correction (after Kumagai and Oba) uses a static permittivity of 15 to 30 by axis.", "Only the nearest neighbours are listed, so longer bonds may be left out.", "The remaining notes are on the crystal's structure and ground state.", "r²SCAN puts Cu's and Ag's filled d levels too high, so such a compound's gap is typically 0.6 to 1.1 eV too narrow, and can close."], "caution": "Some of these results are doubtful; see the notes after them.", "structure": {"cell": {"a": 3.718, "c": 6.434}, "sites": [["Ag", "1a", 0, 0, 0], ["Sc", "1b", 0, 0, 0.5], ["S", "2d", "1/3", "2/3", 0.2739]], "relaxed_in": "r²SCAN", "starting_structure": "a calculated one from the Open Quantum Materials Database"}, "values": {"host_band_gap_eV": 1.94, "stable_charges": [1, 0], "further_charges_may_be_stable": true, "transition_levels": [{"charges": "+1/0", "above_valence_band_eV": 1.92, "below_conduction_band_eV": 0.01, "kind": "shallow donor"}], "formation_energy_with_fermi_level_at_valence_band_top_eV": {"+1": 0.07, "0": 2.0}, "formation_energy_with_fermi_level_in_mid_gap_eV": 1.04, "growth_for_these_energies": {"favours_the_defect": "most", "chemical_potentials_from_elements_at_0_K_eV": {"Sr": -4.79, "Ag": 0.0}, "in_equilibrium_with": ["elemental Ag", "solid SrSc₂S₄ from the Materials Project"]}}, "ground_state": {"method": "r²SCAN", "program": "our DFT code", "energy_above_hull_meV_per_atom": 0, "magnetic_order": "none"}, "notes_on_the_results": {"notes": ["Aligned by the mean electrostatic potential, HSE06's valence-band top lies 0.39 eV below r²SCAN's, and its conduction-band bottom 0.26 eV above r²SCAN's, whose gap is 1.29 eV with the supercell's settings. Unless it is said below, a deep level stays put while those edges move, so its depth changes by that edge's shift.", "The level (+1/0) is shallow: no deeper state of its electron was found by a search that began in PBEsol, and a hydrogen-like model with a calculated band mass of 0.57 free-electron masses binds it by roughly 0.013 eV.", "At a charge of +1, it has 6 S at 2.83 Å and 2 Sc at 3.42 Å, where Ag had 6 S at 2.78 Å and 2 Sc at 3.22 Å.", "At a charge of −1 the extra electrons spread widely from each of the search's usual starting structures that settled in PBEsol, whose conduction band lies too low. So four distorted starting structures were relaxed again at a k-point where that band lies 0.09 eV higher. None gave a settled structure with those electrons localised in the gap. A DX centre isn't ruled out.", "Another form of this crystal is 4 meV per atom lower, so this one may be unstable to a distortion that this supercell can't hold."], "on_the_method": {"known_error": "Twenty donors' levels were 0.15 eV from measured ones on average, but the seven deeper than 0.1 eV were 0.4 off and the worst 1.4; formation energies were 0.5 eV off for Schottky and Frenkel pairs, nearly all in halides, and a like calculation of neutral oxygen vacancies was 0.8 eV off."}}, "run_times": {"this_property": ["Our DFT code, r²SCAN single point (4 atoms, 144 k-points): 7 s on 4 vCPUs (Intel Xeon).", "Our DFT code, HSE06 single point with band energies (4 atoms, 243 k-points, bands at 3 k-points): 30 s on 16 vCPUs (Intel Xeon).", "Our DFT code, r²SCAN single point with band energies (4 atoms, 288 k-points, bands at 4 k-points): 8 s on 4 vCPUs (Intel Xeon).", "Our DFT code, r²SCAN DFPT Γ-point phonons, permittivity and Born charges with their ground state (4 atoms, 243 k-points, further k-points of its own for the field's response): 41 s on 4 vCPUs (AMD EPYC).", "Our DFT code, r²SCAN DFPT Γ-point phonons with their ground state (4 atoms, 972 k-points): 13 s on 16 vCPUs (AMD EPYC).", "pydefect, finite-size charge corrections, 9 runs: 2 to 3 s each on 4 vCPUs, summing to 19 s.", "Its runs, timed or not, include those on the perfect crystal, and any on an element, but not those behind its hull of competing phases."]}}